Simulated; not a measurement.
{"series": "Capture at the levels of Be_Ga–P_N in wurtzite GaN", "what_changes": "the charge", "about": "These values are gathered from the members' own records, and the series may have further members that aren't given here. A pair of members is compared in the methods that have both. The methods disagree on it if two put it in opposite orders, each by more than any stated margin, and it's otherwise too close to tell if one is within that margin. Signs are counted likewise. A percentage is null where the mean size is within the margin. Agreement between methods doesn't show that they're right.", "quantities": [{"quantity": "the level above the valence band, in eV", "methods_and_checks": ["DFT, in supercells of 120 to 224 sites, with the screened hybrid HSE06, r²SCAN with 1/ε∞ of exact exchange (DD-r²SCAN), the middle-range hybrid HISS and plain r²SCAN. Each has its own band edges and its own curves, along the line between the two charges' minima. A small v is a vacancy. HSE06's levels passed their lab check, missing 55 measured ones, mostly in Si, Ge and GaN, by 0.13 eV on average (10% of the gap), while HISS's and r²SCAN's failed it. HSE06's differences within a host missed by 0.14 eV, nearly their own mean size, its only three in oxides were about 0.4 eV too shallow, and no gate oxide or silicon nitride was checked."], "members": [{"member": "(+2/+1)", "note": "+2 is never the stable charge. It's outside the gap in r²SCAN.", "HSE06": 0.28, "DD-r²SCAN": 0.52, "HISS": 0.63, "r²SCAN": -0.19}, {"member": "(+1/0)", "note": "Its own record has further notes.", "DD-r²SCAN": 0.88, "HISS": 1.14, "r²SCAN": 0.08}, {"member": "(0/-1)", "HSE06": 1.14, "DD-r²SCAN": 1.36, "HISS": 1.43, "r²SCAN": 0.72}]}, {"quantity": "the mean of the two charges' relaxation energies, in eV", "methods_and_checks": ["DFT, in supercells of 120 to 224 sites, with the screened hybrid HSE06, r²SCAN with 1/ε∞ of exact exchange (DD-r²SCAN), the middle-range hybrid HISS and plain r²SCAN. Each has its own band edges and its own curves, along the line between the two charges' minima. A small v is a vacancy. These missed their lab check: 20 in HSE06, mostly in GaN, were too large by 0.17 eV on average (53% of their mean), as an offset and not a factor, though changes within a host were good to 28%."], "members": [{"member": "(+2/+1)", "note": "+2 is never the stable charge. r²SCAN's rests on an extended curve.", "HSE06": 0.68, "DD-r²SCAN": 0.72, "HISS": 0.81, "r²SCAN": 0.56}, {"member": "(+1/0)", "note": "Its own record has further notes. In r²SCAN the relaxation energy of Be_Ga–P_N(+1) is from a calculated point that the curves leave out, where the carrier has partly spread.", "HSE06": 1.58, "DD-r²SCAN": 1.64, "HISS": 1.9}, {"member": "(0/-1)", "HSE06": 0.56, "DD-r²SCAN": 0.59, "HISS": 0.69, "r²SCAN": 0.44}]}, {"quantity": "the classical barrier to capturing an electron, in eV, where the level is in the gap and the curves give one under 2.5", "methods_and_checks": ["DFT, in supercells of 120 to 224 sites, with the screened hybrid HSE06, r²SCAN with 1/ε∞ of exact exchange (DD-r²SCAN), the middle-range hybrid HISS and plain r²SCAN. Each has its own band edges and its own curves, along the line between the two charges' minima. A small v is a vacancy. These missed their lab check: half of 16 in HSE06 were 0.12 to 2.3 eV where the measured activation energy is under 0.09, so a high one doesn't show that the real capture is slow."], "members": [{"member": "(+2/+1)", "note": "+2 is never the stable charge."}, {"member": "(+1/0)", "note": "Its own record has further notes. HSE06's, DD-r²SCAN's and r²SCAN's rest on an extended curve.", "HSE06": 0.0, "DD-r²SCAN": 0.05, "HISS": 0.06, "r²SCAN": 0.0}, {"member": "(0/-1)"}]}, {"quantity": "the classical barrier to capturing a hole, in eV, where the level is in the gap and the curves give one under 2.5", "methods_and_checks": ["DFT, in supercells of 120 to 224 sites, with the screened hybrid HSE06, r²SCAN with 1/ε∞ of exact exchange (DD-r²SCAN), the middle-range hybrid HISS and plain r²SCAN. Each has its own band edges and its own curves, along the line between the two charges' minima. A small v is a vacancy. These missed their lab check: half of 16 in HSE06 were 0.12 to 2.3 eV where the measured activation energy is under 0.09, so a high one doesn't show that the real capture is slow."], "members": [{"member": "(+2/+1)", "note": "+2 is never the stable charge.", "HSE06": 0.06, "DD-r²SCAN": 0.01, "HISS": 0.01}, {"member": "(+1/0)", "note": "Its own record has further notes. r²SCAN's rests on an extended curve.", "HSE06": 0.0, "DD-r²SCAN": 0.01, "HISS": 0.0, "r²SCAN": 0.09}, {"member": "(0/-1)", "note": "HSE06's, DD-r²SCAN's, HISS's and r²SCAN's rest on an extended curve.", "r²SCAN": 0.09}]}]}